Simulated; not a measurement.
{"formula": "AgScSe2", "space_group": "P-42_1m", "property": "elastic stiffness", "method": {"name": "r²SCAN, from the stresses under strains of about 1% with the atoms relaxed, at 0 K", "program": "dft", "known_error": "In our tests of r²SCAN on semiconductors and insulators without moments, the bulk modulus was typically 6% from the measured one (167 crystals), and the shear modulus 4%, mostly too high (57)."}, "notes": ["The constants are the independent ones, in Voigt's notation, with x along a and y in the plane of a and b.", "The first three moduli are a polycrystal's, as Hill's means of Reuss's and Voigt's bounds, and they give the sound speeds and the Debye temperature. The hydrostatic bulk modulus is a single crystal's, in the limit of zero pressure. The minimum conductivity is Cahill's estimate of what vibrations alone would carry in the same solid fully disordered, at high temperature, and isn't the crystal's.", "An elastically stable crystal can still have unstable vibrations.", "The remaining notes are on the crystal's structure and ground state.", "r²SCAN puts Cu's and Ag's filled d levels too high, so such a compound's gap is typically 0.6 to 1.1 eV too narrow, and can close."], "caution": "The crystal's structure or ground state is in some doubt; see the notes after the results.", "structure": {"cell": {"a": 6.585, "c": 4.045}, "sites": [["Ag", "2a", 0, 0, 0], ["Sc", "2c", 0, 0.5, 0.2048], ["Se", "4e", 0.1983, 0.6983, 0.713]], "relaxed_in": "r²SCAN", "starting_structure": "a calculated one from the Alexandria database"}, "values": {"bulk_modulus_GPa": 65.5, "shear_modulus_GPa": 29.7, "young_modulus_GPa": 77.5, "poisson_ratio": 0.3, "elastically_stable": true, "elastic_constants_GPa": {"C11": 98.2, "C12": 44.4, "C13": 52.9, "C33": 92.7, "C44": 35.2, "C66": 36.3}, "density_g_per_cm3": 5.88, "hydrostatic_bulk_modulus_GPa": 65.5, "bulk_modulus_bounds_GPa": [65.5, 65.5], "shear_modulus_bounds_GPa": [28.9, 30.6], "universal_anisotropy_index": 0.3, "bulk_over_shear_modulus": 2.2, "young_moduli_along_x_y_z_GPa": [65.0, 65.0, 53.5], "linear_compressibilities_along_x_y_z_per_TPa": [5.22, 5.22, 4.83], "longitudinal_sound_speed_km_per_s": 4.23, "transverse_sound_speed_km_per_s": 2.25, "mean_sound_speed_km_per_s": 2.51, "debye_temperature_K": 267, "minimum_lattice_thermal_conductivity_W_per_m_K": 0.62}, "measured": ["Measured on AgScSe2 (orthorhombic, AgErSe2 type, P212121): density 5.33 g/cm³ (X-ray density)."], "ground_state": {"method": "r²SCAN", "program": "dft", "energy_above_hull_meV_per_atom": 35, "magnetic_order": "none"}, "notes_on_the_results": {"notes": ["The remaining notes are on the crystal's structure and ground state.", "Another structure of this formula, one from the Materials Project in space group P-3m1, lies 35 meV per atom below the crystal."]}, "run_times": {"this_property": ["r²SCAN relaxation in a fixed cell for the elastic constants, 5 runs (8 atoms, 300 k-points): from 8 s (1 step) to 55 s (5 steps) on 16 vCPUs (Intel Xeon), summing to 2.3 min."]}}